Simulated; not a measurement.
{"formula": "Nb2Ni5Te6", "space_group": "P-1", "property": "plasma frequency and Fermi velocity", "method": {"name": "r²SCAN", "program": "The DFT code and BoltzTraP2 26.3.1", "known_error": "In our tests on 28 metals, its plasma frequencies missed the measured ones by 13% in the median and were mostly too high, most of all in the magnets Fe and FeSn, at 1.7 and 2.6 times the measured."}, "notes": ["BoltzTraP2 interpolated the bands from 12602 irreducible k-points. The sums over the Fermi surface are at 300 K, without spin–orbit coupling. The plasma frequency is Drude's, unscreened. All electrons are taken to have one mean free path λ, which isn't calculated. Correlations that make electrons heavier are left out."], "caution": "The crystal's structure or ground state is in some doubt; see the notes after the results.", "values": {"plasma_frequency_eV": 1.52, "rms_fermi_velocity_1e5_m_per_s": 2.1, "resistivity_times_mean_free_path_1e-16_ohm_m2": 50.1, "lowest_plasma_frequency_eV": 0.49, "highest_plasma_frequency_eV": 2.22, "resistivity_times_mean_free_path_along_best_axis_1e-16_ohm_m2": 25.4, "resistivity_times_mean_free_path_along_worst_axis_1e-16_ohm_m2": 310}, "structure": {"cell": {"a": 7.503, "b": 8.727, "c": 10.627, "alpha": 69.1, "beta": 89.81, "gamma": 64.72}, "sites": [["Ni", "2i", 0.0728, 0.1012, 0.4318], ["Ni", "2i", 0.1285, -0.0013, 0.0906], ["Ni", "2i", 0.229, 0.7901, -0.0353], ["Ni", "2i", 0.3703, 1.0076, 0.9075], ["Ni", "2i", 0.4221, 0.8986, 0.5665], ["Nb", "2i", 0.1139, 0.0199, 0.7029], ["Nb", "2i", 0.384, 0.9841, 0.3018], ["Te", "2i", 0.0052, 0.2476, 0.8402], ["Te", "2i", 0.0018, 0.7318, 0.827], ["Te", "2i", 0.2442, 0.2618, 0.5027], ["Te", "2i", 0.254, 0.7363, 0.4951], ["Te", "2i", 0.4879, 0.2687, 0.1735], ["Te", "2i", 0.5043, 0.2367, 0.8405]], "relaxed_in": "r²SCAN", "starting_structure": "a calculated one from the Materials Project"}, "ground_state": {"method": "r²SCAN", "program": "dft", "energy_above_hull_meV_per_atom": 28, "magnetic_order": "none"}, "notes_on_the_results": {"notes": ["The plasma frequency is 2.22 eV at 11° from a, 1.33 at 11° from c and 0.49 at 4° from the normal to the ac plane, with a root mean square of 1.52. On their own k-mesh, these sums have 0.45 states per eV and atom at the Fermi level.", "The resistivity times λ is 25.4 × 10⁻¹⁶ Ω m² at 10° from a, 58.0 at 11° from c and 310 at 5° from the normal to the ac plane, with a harmonic mean of 50.1.", "The remaining notes are on the crystal's structure and ground state.", "The crystal's relaxation moved far from the starting structure."]}, "run_times": {"this_property": ["r²SCAN single point with band energies, 41 runs (26 atoms, 90 k-points): from 79 s (bands at 537 k-points) to 16 min (bands at 573 k-points) on 16 vCPUs, summing to 2.7 h.", "BoltzTraP2, band interpolation and Boltzmann transport, 4 runs (26 atoms, 9 bands): from 2 s (74 irreducible k-points) to 11 s (1,486 irreducible k-points) on 4 vCPUs (AMD EPYC), summing to 20 s.", "BoltzTraP2, band interpolation and Boltzmann transport, 2 runs (26 atoms, 9 bands): 32 s (4,292 irreducible k-points) and 7.3 min (12,602 irreducible k-points) on 32 vCPUs.", "Together these used 47 vCPU-hours."]}}